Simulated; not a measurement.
{"title": "Co-reactant's ligand exchange, on amorphous InGaZnO₄ with 6.9 OH per nm²: first SnMe(NMe₂)₃ binds at O–H and loses NMe₂ as HNMe₂; and in this step H₂O replaces the grafted group's NMe₂ with OH, releasing HNMe₂", "sort": "co-reactant's ligand exchange", "process": "Steps of this sort occur in a co-reactant's half-cycle of atomic layer deposition. These molecules and this surface are one of many combinations that were calculated for comparison, and need not be a working process.", "equation": "O–SnMe(NMe₂)₂* + H₂O → O–SnMe(NMe₂)(OH)* + HNMe₂", "notation": "A star marks what is bound to the surface. The atoms before a grafted atom count the surface's hydrogens that its ligands have taken, and it may be bonded to more. Me is methyl and NMe₂ is dimethylamido.", "surface": "amorphous InGaZnO₄ with 6.9 OH per nm², carrying the product of O–H* + SnMe(NMe₂)₃ → O–SnMe(NMe₂)₂* + HNMe₂. Its Sn atom is bonded to two O of the face's own", "molecules": ["SnMe(NMe₂)₃, tris(dimethylamido)(methyl)tin", "H₂O, water", "HNMe₂, dimethylamine"], "series": [{"series": "on several surfaces: first SnMe(NMe₂)₃ binds at X–H and loses NMe₂ as HNMe₂; and in this step H₂O replaces the grafted group's NMe₂ with OH, releasing HNMe₂", "what_changes": "the surface", "here": "amorphous InGaZnO₄ with 6.9 OH per nm²"}, {"series": "on amorphous InGaZnO₄ with 6.9 OH per nm²: first a precursor of Sn binds at O–H and loses NMe₂ as HNMe₂; and in this step H₂O replaces the grafted group's NMe₂ with OH, releasing HNMe₂", "what_changes": "the rest of the precursor", "here": "SnMe(NMe₂)₃"}], "method": {"slab": "The slab was cut from a glass that the learned potential PET-MAD-S 1.6 quenched from the melt, and that r²SCAN+rVV10 relaxed to zero stress. Its lower part is held, and carries three split water molecules. That potential placed the water, and annealed the slab, and r²SCAN+rVV10 then chose among several forms. This is one patch of 1.2 nm² of one glass, whose sites differ from each other and from other patches'. For this record DFT relaxed all but the 49 held atoms of the slab's 127 (Ga₁₂In₁₂SnZn₁₂C₅H₂₈N₂O₅₅), in a periodic cell of 10.83 by 10.76 Å at 88° (1.16 nm²) that is 30 Å high.", "dft": "Plane-wave PAW DFT in our DFT code, with a cutoff of 540 eV (around which the plane waves fade out), the Γ point alone, Gaussian smearing of 0.01 eV and a dipole correction. Each gas is one molecule in a box, at the same cutoff. Structures were converged on r²SCAN+rVV10's own forces, to 0.03 eV/Å unless a doubt says otherwise, by our optimiser, in which a learned potential only chooses the next point. Each energy is then a single point with a search for lower electronic states, magnetic ones included. The values in HSE06-D3(BJ), rev-vdW-DF2 and RPBE are such single points on r²SCAN+rVV10's structures, and not those methods' own minima or saddles. RPBE has no dispersion term, so can put a state that dispersion binds, as it does a large adsorbed molecule, far too high.", "search": "Paths were searched with the potential PET-MAD (PET-MAD-S 1.6, learned from r²SCAN without spin), with D3(BJ) added. From 4 choices of reacting atoms it relaxed 204 poses with the bonds half made, tried to climb from 32 of them to saddles, and drove the bonds from 20 other starts, and found 34 paths, repeats included. The choices were of these sorts: at the grafted Sn, with the molecule's hydrogen going straight to the NMe₂; at the grafted Sn, with the molecule's proton passed on by an OH bonded to one Ga. A second learned potential made 160 further searches for saddles and relaxed 200 poses of the adsorbed gas. 5 of the lowest paths were then tried in DFT. The record gives one that runs downhill from the gas if there is one, and otherwise the lowest, preferring those without side reactions. Each saddle has a negative curvature in DFT, and was followed down on both sides. A lower path, or another reaction altogether, may exist. Any barrier between the gas and the path's start wasn't searched for in DFT.", "zero_point_terms": "They are harmonic, from the vibrations of 20 atoms at and around the reacting bonds, with all the others held. Each is for r²SCAN+rVV10's own states, and needn't suit a method whose value is between others.", "warnings": "The optimiser's points go through the program's interface for dynamics, which can warn of a trajectory's energy whenever the search jumps to an unrelated structure. A real change of electronic state at a given structure shows against its single point, and is then listed as a doubt."}, "known_errors": ["This sort of step missed our check against measurements. Against 4 measured apparent activation energies, of silanes with silica's OH and of water with Al–CH₃, with zero-point terms added, r²SCAN+rVV10 was off by 0.27 eV on average (31% of their mean size), and too low in 2. On the same structures the error was 0.26 eV (30%) in HSE06-D3(BJ), 0.28 eV (33%) in rev-vdW-DF2, 0.48 eV (56%) in RPBE. Of 5 differences over 0.3 eV between those cases, r²SCAN+rVV10 had the right sign in 3, and was off by 0.45 eV (55%) on average. One reference was measured in supercritical CO₂, and one is our slope through two measured rates. No barrier of a metal precursor, or on a nitride, was checked. As a rough test of energies, one molecule's ligand exchanges in r²SCAN+rVV10 released this share of a whole cycle's measured heat, which includes the film's condensation: 72% for Al₂O₃.", "In 97 random steps of this kind, searched with one potential, a second search with twice the tries found a path more than 0.1 eV lower, or one with no barrier, in 16, where barriers averaged 0.9 eV. Three slower ones hadn't ended, and neither search can find a mechanism that wasn't among its routes.", "On our structures, mostly of non-metals, VASP's single points repeated 133 of r²SCAN+rVV10's barriers to 0.008 eV on average (1% of their mean size), and 159 reaction energies to 0.012 eV (1%). A finer k-mesh moved such values by under 0.01 eV on average (under 1%), and by 0.17 eV at most.", "Energies are electronic ones, extrapolated to no smearing, with no zero-point, thermal or entropy terms and no spin–orbit coupling. They hold for this slab and coverage, and the slab's size wasn't varied for this case."], "doubts": ["Some of these results are doubtful; see the notes after them."], "reacting_bonds": {"site_and_mechanism": "at the grafted Sn, with the molecule's hydrogen going straight to the NMe₂", "bonds_to_form": ["H129–N120", "Sn105–O128"], "bonds_to_break": ["O128–H129"], "bonds_free_to_break_or_stay": ["Sn105–N120"]}, "outcome": "One saddle was found on the path. The path's largest rise is from the adsorbed complex to the products apart.", "values": [{"quantity": "barrier", "definition": "The energy of the saddle less that of the adsorbed complex. The path itself starts 0.53 eV above the latter, and no barrier between those two was calculated.", "eV": {"r²SCAN+rVV10": 0.59, "HSE06-D3(BJ)": 0.71, "rev-vdW-DF2": 0.56, "RPBE": 0.41}, "agreement": "The slab's 3 methods with dispersion span 0.15 eV, or 25% of r²SCAN+rVV10's value.", "zero_point_term_to_add_eV": {"r²SCAN+rVV10": -0.08}}, {"quantity": "saddle's energy from the gas", "definition": "The energy of the saddle less that of the reactants apart. It's negative where the saddle lies below the gas's level.", "eV": {"r²SCAN+rVV10": -0.36, "HSE06-D3(BJ)": -0.2, "rev-vdW-DF2": -0.31, "RPBE": 0.03}, "agreement": "The slab's 3 methods with dispersion agree on the sign, and span 0.16 eV, or 44% of r²SCAN+rVV10's value.", "zero_point_term_to_add_eV": {"r²SCAN+rVV10": 0.02}}, {"quantity": "reverse barrier", "definition": "The energy of the saddle less that of the path's end.", "eV": {"r²SCAN+rVV10": 0.55, "HSE06-D3(BJ)": 0.55, "rev-vdW-DF2": 0.5, "RPBE": 0.54}, "agreement": "The slab's 3 methods with dispersion span 0.05 eV, or 9% of r²SCAN+rVV10's value.", "zero_point_term_to_add_eV": {"r²SCAN+rVV10": -0.14}}, {"quantity": "largest rise", "definition": "Each method's own largest rise from one state to a later one, between the reactants and the products, among the states that it calculated. In r²SCAN+rVV10 it's from the adsorbed complex to the products apart.", "eV": {"r²SCAN+rVV10": 0.62, "HSE06-D3(BJ)": 0.71, "rev-vdW-DF2": 0.56, "RPBE": 0.41}, "agreement": "The slab's 3 methods with dispersion span 0.15 eV, or 24% of r²SCAN+rVV10's value.", "zero_point_term_to_add_eV": {"r²SCAN+rVV10": -0.02}}, {"quantity": "adsorption energy", "definition": "The energy of the adsorbed complex less that of the reactants apart. It's negative where the gas binds, before it reacts. Only places near the reacting sites were searched.", "eV": {"r²SCAN+rVV10": -0.95, "HSE06-D3(BJ)": -0.91, "rev-vdW-DF2": -0.86, "RPBE": -0.39}, "agreement": "The slab's 3 methods with dispersion agree on the sign, and span 0.09 eV, or 9% of r²SCAN+rVV10's value. RPBE, without dispersion, has the same sign as r²SCAN+rVV10.", "zero_point_term_to_add_eV": {"r²SCAN+rVV10": 0.1}}, {"quantity": "reaction energy", "definition": "The energy of the products apart less that of the reactants apart. It's negative where the step releases energy. The surface after was relaxed from this path's end, and may not be in its lowest form.", "eV": {"r²SCAN+rVV10": -0.33, "HSE06-D3(BJ)": -0.25, "rev-vdW-DF2": -0.31, "RPBE": -0.64}, "agreement": "The slab's 3 methods with dispersion agree on the sign, and span 0.08 eV, or 24% of r²SCAN+rVV10's value. RPBE, without dispersion, has the same sign as r²SCAN+rVV10.", "zero_point_term_to_add_eV": {"r²SCAN+rVV10": 0.08}}, {"quantity": "reaction energy to the lowest product found", "definition": "The same equation's energy, to the lowest product of a separate search over sites and conformers, which a learned potential proposed and DFT relaxed. No path to that product was calculated. This case's series take this value. Its route or site, before it relaxed: at the grafted Sn, with the molecule's proton passed on by an OH bonded to one Ga. In it O66 is bonded to H129 and Ga81; Ga81 is bonded to O66, O67, O79 and N120; Sn105 is bonded to O82, O69, O128, C106 and N120; O128 is bonded to H130, Sn105 and Ga70; H129 is bonded to O66. It's the lower of the two in r²SCAN+rVV10, but in RPBE the product of the plain reaction energy lies lower.", "eV": {"r²SCAN+rVV10": -0.51, "HSE06-D3(BJ)": -0.31, "rev-vdW-DF2": -0.35, "RPBE": -0.22}, "agreement": "The slab's 3 methods with dispersion agree on the sign, and span 0.20 eV, or 39% of r²SCAN+rVV10's value. RPBE, without dispersion, has the same sign as r²SCAN+rVV10."}, {"quantity": "reaction energy before anything leaves", "definition": "The energy of the path's end less that of the reactants apart.", "eV": {"r²SCAN+rVV10": -0.91, "HSE06-D3(BJ)": -0.75, "rev-vdW-DF2": -0.81, "RPBE": -0.51}, "agreement": "The slab's 3 methods with dispersion agree on the sign, and span 0.16 eV, or 18% of r²SCAN+rVV10's value. RPBE, without dispersion, has the same sign as r²SCAN+rVV10.", "zero_point_term_to_add_eV": {"r²SCAN+rVV10": 0.17}}, {"quantity": "desorption energy of what leaves", "definition": "The energy of the products apart less that of the path's end. It includes the surface's relaxation afterwards, and no barrier to it was searched for.", "eV": {"r²SCAN+rVV10": 0.58, "HSE06-D3(BJ)": 0.5, "rev-vdW-DF2": 0.5, "RPBE": -0.12}, "agreement": "The slab's 3 methods with dispersion agree on the sign, and span 0.08 eV, or 14% of r²SCAN+rVV10's value. RPBE, without dispersion, has the opposite sign to r²SCAN+rVV10.", "zero_point_term_to_add_eV": {"r²SCAN+rVV10": -0.09}}], "rate_constants": {"about": "log₁₀ of rates in s⁻¹ over one saddle at one site, by harmonic transition-state theory. Each takes its method's energies, and r²SCAN+rVV10's quantum vibrations of the atoms that the zero-point terms cover, with those under 50 cm⁻¹ raised to that. The spread is that of the methods with dispersion. It isn't the whole error, since tunnelling, other paths, anharmonic motion and the other atoms' entropy are left out. None is given where a barrier is too low for the theory, or from a molecule that the method binds by under 3kT. They haven't been checked against measurements, and aren't rates of growth or etching.", "tables": [{"of": "From the gas over the saddle. It's for a free site and an ideal gas at 1 Torr, and holds while adsorbed molecules mostly desorb again. None is given where they would mostly fill the site.", "rates": [{"celsius": 200, "log10_per_second": {"r²SCAN+rVV10": null, "HSE06-D3(BJ)": 3.7, "rev-vdW-DF2": 4.8, "RPBE": 1.3}}, {"celsius": 300, "log10_per_second": {"r²SCAN+rVV10": 4.7, "HSE06-D3(BJ)": 3.3, "rev-vdW-DF2": 4.3, "RPBE": 1.3}, "spread_in_decades": 1.4}, {"celsius": 400, "log10_per_second": {"r²SCAN+rVV10": 4.3, "HSE06-D3(BJ)": 3.1, "rev-vdW-DF2": 3.9, "RPBE": 1.4}, "spread_in_decades": 1.2}]}, {"of": "From the adsorbed complex over the saddle. The molecule can desorb instead, so this doesn't rank gases by how readily they react.", "rates": [{"celsius": 100, "log10_per_second": {"r²SCAN+rVV10": 5.1, "HSE06-D3(BJ)": 3.5, "rev-vdW-DF2": 5.5, "RPBE": 7.5}, "spread_in_decades": 2.0}, {"celsius": 200, "log10_per_second": {"r²SCAN+rVV10": 6.5, "HSE06-D3(BJ)": 5.3, "rev-vdW-DF2": 6.9, "RPBE": 8.4}, "spread_in_decades": 1.6}, {"celsius": 300, "log10_per_second": {"r²SCAN+rVV10": 7.5, "HSE06-D3(BJ)": 6.4, "rev-vdW-DF2": 7.8, "RPBE": 9.0}, "spread_in_decades": 1.4}, {"celsius": 400, "log10_per_second": {"r²SCAN+rVV10": 8.1, "HSE06-D3(BJ)": 7.2, "rev-vdW-DF2": 8.4, "RPBE": 9.4}, "spread_in_decades": 1.2}]}, {"of": "Backwards from the path's end over the saddle. The molecule can desorb instead, so this doesn't rank gases by how readily they react.", "rates": [{"celsius": 100, "log10_per_second": {"r²SCAN+rVV10": 6.9, "HSE06-D3(BJ)": 6.9, "rev-vdW-DF2": 7.6, "RPBE": null}, "spread_in_decades": 0.7}, {"celsius": 200, "log10_per_second": {"r²SCAN+rVV10": 8.1, "HSE06-D3(BJ)": 8.1, "rev-vdW-DF2": 8.7, "RPBE": null}, "spread_in_decades": 0.6}, {"celsius": 300, "log10_per_second": {"r²SCAN+rVV10": 8.9, "HSE06-D3(BJ)": 8.9, "rev-vdW-DF2": 9.4, "RPBE": null}, "spread_in_decades": 0.5}, {"celsius": 400, "log10_per_second": {"r²SCAN+rVV10": 9.5, "HSE06-D3(BJ)": 9.5, "rev-vdW-DF2": 9.9, "RPBE": null}, "spread_in_decades": 0.4}]}]}, "states": {"about": "All of these are r²SCAN+rVV10's, unless a key names another method. An atom's number is its place in the cell, and a bonded neighbour is any atom within about 1.3 times the sum of the covalent radii, which at a saddle can be a mere contact. Energies count from the surface before the step, with any arriving gas far away. An imaginary wavenumber is from DFT's curvature along a direction that the optimiser's model gave, so its size is a lower limit. Stiff vibrations are the harmonic ones above 1300 cm⁻¹, of the atoms around the reacting bonds alone. A slab's gap and edges are those of the whole thin slab at its k-points, surface states and underside included, so they aren't the material's own. Where a molecule has no bound empty level, its LUMO is a state of its box. The dipole is the whole cell's, and is positive where its positive end is on top.", "in_order": [{"state": "the surface before the step", "is": "a minimum", "lengths_Å": {"Sn105–N120": 2.02}, "bonded_neighbours_Å": {"Sn105": "N120 2.02, N111 2.29, O69 2.07, O82 2.10, C106 2.16", "N120": "C121 1.44, C119 1.45, Sn105 2.02"}, "bader_charges_e": {"Sn105": 2.18, "N120": -1.27}, "gap_eV": {"r²SCAN+rVV10": 1.12, "HSE06-D3(BJ)": 2.1}, "band_edges_from_the_vacuum_eV": {"r²SCAN+rVV10": {"highest_filled": -4.76, "lowest_empty": -3.64}, "HSE06-D3(BJ)": {"highest_filled": -5.42, "lowest_empty": -3.32}}, "dipole_e_Å": -0.12}, {"state": "the arriving gas", "is": "a molecule of H₂O", "lengths_Å": {"O128–H129": 0.96}, "stiff_vibrations_per_cm": [1642, 3811, 3913], "bonded_neighbours_Å": {"O128": "H129 0.96, H130 0.96", "H129": "O128 0.96"}, "bader_charges_e": {"O128": -1.13, "H129": 0.57}, "homo_lumo_gap_eV": {"r²SCAN+rVV10": 7.22, "HSE06-D3(BJ)": 7.97}}, {"state": "the adsorbed complex", "is": "a minimum off the path, the lowest that was found with the gas whole, which may lie at another site", "energy_eV": -0.95, "lengths_Å": {"O128–H129": 0.99, "H129–O66": 1.68, "O128–H104": 1.7}, "bonded_neighbours_Å": {"O66": "H101 0.97, Ga81 1.85", "H104": "O76 1.00", "O128": "H130 0.97, H129 0.99", "H129": "O128 0.99"}, "bader_charges_e": {"O66": -1.27, "H104": 0.64, "O128": -1.24, "H129": 0.64, "sum over the atoms from the gas": -0.01}, "gap_eV": {"r²SCAN+rVV10": 1.06, "HSE06-D3(BJ)": 2.04}, "dipole_e_Å": -0.15}, {"state": "the path's start", "is": "a minimum", "energy_eV": -0.42, "lengths_Å": {"H129–N120": 1.85, "Sn105–O128": 2.48, "O128–H129": 0.99, "Sn105–N120": 2.13}}, {"state": "the saddle", "is": "a saddle", "energy_eV": -0.36, "lengths_Å": {"H129–N120": 1.41, "Sn105–O128": 2.28, "O128–H129": 1.14, "Sn105–N120": 2.22}, "angles_deg": {"O128–H129–N120": 147, "Sn105–N120–H129": 73, "H129–O128–Sn105": 74, "N120–Sn105–O128": 66}, "imaginary_wavenumber_per_cm": 545, "bonded_neighbours_Å": {"Sn105": "O69 2.05, O82 2.08, O128 2.28, C106 2.16, N120 2.22, N111 2.31", "N120": "C119 1.45, C121 1.45, Sn105 2.22", "O128": "H130 0.97, H129 1.14, Sn105 2.28", "H129": "O128 1.14"}, "bader_charges_e": {"Sn105": 2.24, "N120": -1.22, "O128": -1.22, "H129": 0.57}, "gap_eV": {"r²SCAN+rVV10": 1.76, "HSE06-D3(BJ)": 2.73}, "dipole_e_Å": -0.06}, {"state": "the path's end", "is": "a minimum", "energy_eV": -0.91, "lengths_Å": {"H129–N120": 1.02, "Sn105–O128": 2.04, "O128–H129": 2.01, "Sn105–N120": 2.48}, "bonded_neighbours_Å": {"Sn105": "O128 2.04, O69 2.06, O82 2.07, C106 2.16, N111 2.36, N120 2.48", "N120": "H129 1.02, C119 1.46, C121 1.46, Sn105 2.48", "O128": "H130 0.96, Sn105 2.04", "H129": "N120 1.02"}, "bader_charges_e": {"Sn105": 2.27, "N120": -1.11, "O128": -1.24, "H129": 0.42}, "gap_eV": {"r²SCAN+rVV10": 1.87, "HSE06-D3(BJ)": 3.0}, "dipole_e_Å": 0.16}, {"state": "the surface after the step", "is": "a minimum", "lengths_Å": {"Sn105–O128": 1.97}, "stiff_vibrations_per_cm": [1445, 1452, 3044, 3137, 3154, 3822], "bonded_neighbours_Å": {"Sn105": "O128 1.97, O69 2.07, O82 2.09, C106 2.15, N111 2.26", "O128": "H130 0.96, Sn105 1.97"}, "bader_charges_e": {"Sn105": 2.24, "O128": -1.21}, "gap_eV": {"r²SCAN+rVV10": 1.87, "HSE06-D3(BJ)": 3.01}, "band_edges_from_the_vacuum_eV": {"r²SCAN+rVV10": {"highest_filled": -5.93, "lowest_empty": -4.06}, "HSE06-D3(BJ)": {"highest_filled": -6.76, "lowest_empty": -3.75}}, "dipole_e_Å": -0.39}, {"state": "the leaving gas", "is": "a molecule of C₂H₇N", "lengths_Å": {"H129–N120": 1.01}, "bonded_neighbours_Å": {"N120": "H129 1.01, C121 1.45, C119 1.45", "H129": "N120 1.01"}, "bader_charges_e": {"N120": -1.03, "H129": 0.34}, "homo_lumo_gap_eV": {"r²SCAN+rVV10": 5.15, "HSE06-D3(BJ)": 5.6}}]}, "structures": {"about": "Positions in Å of the reacting groups and the atoms that hold them, with the vacuum along +z. The slab is periodic in its plane, so two bonded atoms may be printed a cell apart. The minima and saddles are r²SCAN+rVV10's.", "the path's start": "O69 -0.11 6.74 16.98; O82 0.59 4.26 17.07; Sn105 -0.06 5.50 18.62; C106 0.08 3.84 20.00; N111 -2.33 5.48 18.32; C119 0.29 8.44 19.66; N120 0.38 7.04 20.02; C121 -0.03 6.86 21.40; H122 0.88 9.05 20.35; H123 0.69 8.61 18.65; H124 -0.74 8.83 19.68; H125 0.62 7.43 22.07; H126 -1.06 7.20 21.60; H127 0.03 5.81 21.70; O128 2.36 6.01 18.59; H129 2.03 6.59 19.33; H130 2.50 6.61 17.84", "the saddle": "O69 -0.10 6.74 17.00; O82 0.58 4.25 17.08; Sn105 -0.05 5.49 18.62; C106 -0.01 3.87 20.06; N111 -2.34 5.51 18.32; C119 0.21 8.50 19.73; N120 0.36 7.11 20.09; C121 0.02 6.89 21.49; H122 0.78 9.14 20.41; H123 0.58 8.68 18.72; H124 -0.84 8.84 19.77; H125 0.66 7.52 22.13; H126 -1.02 7.16 21.71; H127 0.19 5.86 21.77; O128 2.16 5.99 18.89; H129 1.61 6.67 19.61; H130 2.48 6.52 18.15", "the path's end": "O69 -0.16 6.73 17.01; O82 0.55 4.22 17.08; Sn105 0.03 5.49 18.63; C106 -0.01 4.01 20.21; N111 -2.31 5.40 18.30; C119 -0.18 8.61 19.91; N120 -0.06 7.23 20.38; C121 -0.68 7.06 21.70; H122 0.19 9.33 20.65; H123 0.39 8.73 18.99; H124 -1.23 8.83 19.70; H125 -0.24 7.73 22.44; H126 -1.75 7.28 21.64; H127 -0.56 6.03 22.03; O128 1.94 6.11 18.96; H129 0.94 7.02 20.44; H130 2.25 6.63 18.21"}, "notes_on_the_results": {"doubts": ["The path's start lies 0.53 eV above the adsorbed complex. No path up to it was converged, so a higher saddle may lie there. Or a much easier way may start from that complex."]}, "run_times": ["search for the lowest product with the learned potential PET-MAD and D3(BJ), 2 runs (130 to 137 atoms): 603 to 1,070 s each on 16 vCPUs (AMD EPYC).", "first guesses at the step's saddles with the learned potential PET-MAD and D3(BJ), 2 runs (130 to 137 atoms): 701 to 764 s each on 16 vCPUs (AMD EPYC).", "relaxations with a learned potential, and not DFT, 3 runs (120 to 130 atoms): 38 to 76 s each on one shared H100.", "checks of the proposed structures with the learned potential PET-MAD and D3(BJ), 3 runs (130 to 137 atoms): 52 to 305 s each on 8 vCPUs (AMD EPYC).", "r²SCAN+rVV10 relaxation in our DFT code, with the learned potential PET-MAD choosing the steps, 15 runs (105 to 130 atoms): 47 to 315 s each on 16 vCPUs (AMD EPYC, Intel Xeon).", "r²SCAN+rVV10 single point in our DFT code, with a search for lower electronic states, 18 runs (105 to 130 atoms): 52 to 295 s each on 16 vCPUs (AMD EPYC, Intel Xeon).", "r²SCAN+rVV10 relaxation of a molecule in our DFT code, with the learned potential PET-MAD choosing the steps (32 atoms): 41 s on 16 vCPUs (Intel Xeon).", "r²SCAN+rVV10 single point of a molecule in our DFT code, with a search for lower electronic states (32 atoms): 67 s on 16 vCPUs (Intel Xeon).", "search for the step's paths with the learned potential PET-MAD and D3(BJ) (130 atoms): 4,905 s on 16 vCPUs (AMD EPYC).", "searches for saddles and their ends with a learned potential, and not DFT, 3 runs (130 atoms): 22 to 318 s each on one shared H100.", "turning groups about their bonds, with no energies: 4 s on 4 vCPUs (Intel Xeon).", "r²SCAN+rVV10 relaxation of a molecule in our DFT code, with the learned potential PET-MAD choosing the steps, 3 runs (3 to 10 atoms): 12 to 40 s each on 8 vCPUs (AMD EPYC, Intel Xeon).", "r²SCAN+rVV10 single point of a molecule in our DFT code, with a search for lower electronic states, 3 runs (3 to 10 atoms): 15 to 47 s each on 8 vCPUs (AMD EPYC, Intel Xeon).", "r²SCAN+rVV10 search for saddles and their ends in our DFT code, with the learned potential PET-MAD choosing the steps (130 atoms): 750 s on 16 vCPUs (AMD EPYC).", "rev-vdW-DF2 single point in our DFT code, with a search for lower electronic states, 2 runs (120 to 127 atoms): 41 to 192 s each on 16 vCPUs (AMD EPYC, Intel Xeon).", "RPBE single point in our DFT code, with a search for lower electronic states, 2 runs (120 to 127 atoms): 29 to 86 s each on 16 vCPUs (AMD EPYC, Intel Xeon).", "HSE06-D3(BJ) single point in our DFT code, with a search for lower electronic states, 2 runs (120 to 127 atoms): 17 s each on one H100.", "ωB97M-V single point in our DFT code, with a search for lower electronic states (120 atoms): 29 s on one H100.", "rev-vdW-DF2 single point of a molecule in our DFT code, with a search for lower electronic states, 2 runs (3 to 10 atoms): 11 to 48 s each on 8 vCPUs (AMD EPYC, Intel Xeon).", "RPBE single point of a molecule in our DFT code, with a search for lower electronic states, 2 runs (3 to 10 atoms): 6 to 12 s each on 8 vCPUs (AMD EPYC).", "HSE06-D3(BJ) single point of a molecule in our DFT code, with a search for lower electronic states, 2 runs (3 to 10 atoms): 12 to 41 s each on 8 vCPUs (AMD EPYC, Intel Xeon).", "rev-vdW-DF2 single points on 4 structures in our DFT code, with a search for lower electronic states (130 atoms): 212 s on 16 vCPUs (AMD EPYC).", "RPBE single points on 4 structures in our DFT code, with a search for lower electronic states (130 atoms): 119 s on 16 vCPUs (AMD EPYC).", "HSE06-D3(BJ) single points on 4 structures in our DFT code, with a search for lower electronic states (130 atoms): 67 s on one H100.", "r²SCAN+rVV10 force constants by finite differences in our DFT code, 5 runs (120 to 130 atoms): 878 to 2,332 s each on 16 vCPUs (AMD EPYC, Intel Xeon, Intel Xeon 6975P-C).", "r²SCAN+rVV10 force constants by finite differences in our DFT code, 2 runs (3 to 10 atoms): 35 to 508 s each on 8 vCPUs (AMD EPYC, Intel Xeon)."]}